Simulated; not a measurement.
{"formula": "Ba8SrMg2", "space_group": "C2/m", "property": "orbital make-up of the electronic states", "method": {"name": "r²SCAN, with Löwdin's projections of the states", "program": "our DFT code", "known_error": "In our tests on 61 crystals, our DFT code and VASP agreed within 0.05 eV on a centre and 1 point on a share nine times in ten, but another choice of orbitals often changes a share by 10 to 60% of itself, and typically moves a centre by 0.1 eV, or by 0.3 for an early metal's d and 0.7 for a metal's p."}, "notes": ["Our DFT code projects the states on free atoms' orbitals, made orthogonal by Löwdin's method, and our own script averages over energy, so counts and shares are approximate.", "A shell's centre is the mean energy of the middle 80% of its filled states, over all its element's atoms, and its marks are the means around their 10% and 90% points. Its count includes its share of the bonds, so a formally empty shell has one too.", "Energies are from the Fermi level, and states are counted down to −17 eV. A shell may have gaps between its marks, so its centre is a mean and needn't be a level. Weight in a distant band can pull a mark far out, and the centre too.", "Densities of states are of both spins, and are converged to about 5%, except beside narrow peaks and in dips. Those at the Fermi level are averaged over about 0.1 eV, so beside a steep edge they take in its tail.", "The rest of the states lies in shells that aren't named, such as most elements' outer s, or in no orbital, as between the atoms. Most metals' empty p shells aren't projected on, so their neighbours' counts and shares take in part of that weight.", "The empty d shells of Ba and Sr are projected on for the shares, and not for the counts.", "The d shells of Ba and Sr are wide enough to take in part of the neighbours' states, so their weight at the Fermi level can be too high.", "These states are calculated without spin–orbit coupling, which would split Ba 5p."], "caution": "The crystal's structure or ground state is in some doubt; see the notes after the results.", "values": {"filled_shells": {"Ba 5p": {"electrons_per_atom": 6.0, "centre_eV": -14.65, "lower_mark_eV": -14.9, "upper_mark_eV": -14.4}}, "states_at_the_fermi_level_per_eV_per_atom": 1.03, "mean_states_per_eV_per_atom_in_ranges_from_the_fermi_level": {"−1.5 to 0 eV": 0.94, "−0.3 to 0 eV": 1.17, "0 to 0.3 eV": 1.21, "0 to 1.5 eV": 1.61}, "shares_at_the_fermi_level_percent": {"Ba 5d": 73, "Sr 4d": 5, "the rest": 21}, "states_at_the_fermi_level_per_eV_per_atom_of_its_element": {"Ba 5d": 1.04, "Sr 4d": 0.58}}, "structure": {"cell": {"a": 20.601, "b": 6.448, "c": 10.098, "beta": 113.35}, "sites": [["Ba", "4i", 0.1205, 0, 0.4818], ["Ba", "4i", 0.1904, 0, 0.9505], ["Ba", "4i", 0.34, 0, 0.758], ["Ba", "4i", 0.4451, 0, 0.2686], ["Sr", "2a", 0, 0, 0], ["Mg", "4i", 0.2799, 0, 0.3446]], "relaxed_in": "r²SCAN", "starting_structure": "a calculated one from the Alexandria database"}, "ground_state": {"method": "r²SCAN", "program": "our DFT code", "energy_above_hull_meV_per_atom": 48, "magnetic_order": "ferromagnetic", "kind_of_order_is_decided_in_this_method": false}, "notes_on_the_results": {"notes": ["Within 1.5 eV of the Fermi level the density of states, per eV and atom and averaged over about 0.1 eV, is highest (1.94) at +1.45 eV. Within 1.5 eV of the Fermi level it is lowest (0.48) at the lower end of that range.", "The remaining notes are on the crystal's structure and ground state.", "The magnetic order is undecided, since the lowest states are too close to rank with confidence. DFT often gives a metal weak moments that the real one lacks, so this one's may not be real."]}, "run_times": {"this_property": ["Our DFT code, r²SCAN single point with density of states, 6 runs (11 atoms, 847-point k-mesh for the density of states, spin-polarised): from 6.8 min (144 k-points) to 23 min (486 k-points) on 16 vCPUs (AMD EPYC), summing to 1.7 h.", "Our DFT code, r²SCAN single point with density of states, 2 runs (11 atoms, 486 k-points, 847-point k-mesh for the density of states, spin-polarised): 69 to 72 min each on 32 vCPUs (AMD EPYC).", "Our DFT code, r²SCAN single point with density of states, with its SCF unconverged, 2 runs (11 atoms, 486 k-points, 847-point k-mesh for the density of states, spin-polarised): 14 to 15 min each on 16 vCPUs (AMD EPYC).", "Together these used 111 vCPU-hours.", "Of these, the runs added for the analysis of the shells (methods run: r²SCAN) used 56 vCPU-hours.", "Of these, the runs added for the analysis of the Fermi level (methods run: r²SCAN) used 54 vCPU-hours.", "A calculation may also rest on runs that weren't added for it."]}}